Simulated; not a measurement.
{"formula": "Zr2ON2", "space_group": "P1", "property": "orbital make-up of the electronic states", "method": {"name": "r²SCAN, with Löwdin's projections of the states", "program": "our DFT code", "known_error": "In our tests on 61 crystals, our DFT code and VASP agreed within 0.05 eV on a centre and 1 point on a share nine times in ten, but another choice of orbitals often changes a share by 10 to 60% of itself, and typically moves a centre by 0.1 eV, or by 0.3 for an early metal's d and 0.7 for a metal's p."}, "notes": ["Our DFT code projects the states on free atoms' orbitals, made orthogonal by Löwdin's method, and our own script averages over energy, so counts and shares are approximate.", "A shell's centre is the mean energy of the middle 80% of its filled states, over all its element's atoms, and its marks are the means around their 10% and 90% points. Its count includes its share of the bonds, so a formally empty shell has one too.", "What a shell has below the lowest energy that is counted, as in the 2s bands of N, O and F, is left out, so its count can be short.", "Energies are from the valence-band top, and states are counted down to −12 eV. A shell may have gaps between its marks, so its centre is a mean and needn't be a level. Weight in a distant band can pull a mark far out, and the centre too.", "The shares of the highest filled and the lowest empty state are means over any states that are degenerate with them. Those within 0.3 eV can differ, since a flatter band nearby can outweigh that state.", "The rest of the states lies in shells that aren't named, such as most elements' outer s, or in no orbital, as between the atoms. Most metals' empty p shells aren't projected on, so their neighbours' counts and shares take in part of that weight.", "The remaining notes are on the crystal's structure and ground state.", "The gap in r²SCAN is typically 20 to 30% too narrow, by our tests."], "values": {"filled_shells": {"Zr 4d": {"electrons_per_atom": 1.9, "centre_eV": -3.07, "lower_mark_eV": -4.7, "upper_mark_eV": -1.1}, "O 2p": {"electrons_per_atom": 4.9, "centre_eV": -3.81, "lower_mark_eV": -4.9, "upper_mark_eV": -1.5}, "N 2p": {"electrons_per_atom": 4.2, "centre_eV": -1.98, "lower_mark_eV": -3.8, "upper_mark_eV": -0.5}}, "shares_within_0.3_eV_of_the_valence_band_top_percent": {"N 2p": 78, "Zr 4d": 9, "O 2p": 8, "the rest": 4}, "shares_within_0.3_eV_of_the_conduction_band_bottom_percent": {"Zr 4d": 90, "N 2p": 5, "O 2p": 2, "the rest": 2}, "shares_of_the_highest_filled_state_percent": {"N 2p": 81, "O 2p": 8, "Zr 4d": 7, "the rest": 4}, "shares_of_the_lowest_empty_state_percent": {"Zr 4d": 92, "N 2p": 4, "O 2p": 2, "the rest": 1}}, "structure": {"cell": {"a": 8.782, "b": 8.783, "c": 8.784, "alpha": 109.57, "beta": 109.39, "gamma": 109.36}, "sites": [["Zr", "1a", 0, 0, 0], ["Zr", "1a", 0.0104, 0.5157, 0.4976], ["Zr", "1a", 0.0367, 0.2867, 0.815], ["Zr", "1a", 0.2221, 0.2602, 0.5342], ["Zr", "1a", 0.2483, 0.0414, 0.7739], ["Zr", "1a", 0.2697, 0.5547, 0.3024], ["Zr", "1a", 0.2926, 0.8314, 0.0344], ["Zr", "1a", 0.4681, 0.79, 0.7509], ["Zr", "1a", 0.4993, 0.5716, 0.0643], ["Zr", "1a", 0.5107, 0.0771, 0.5663], ["Zr", "1a", 0.5518, 0.301, 0.3208], ["Zr", "1a", 0.7228, 0.7599, 0.5411], ["Zr", "1a", 0.7461, 0.0403, 0.2719], ["Zr", "1a", 0.7674, 0.5502, 0.784], ["Zr", "1a", 0.8, 0.3372, 0.0408], ["Zr", "1a", 0.9835, 0.8044, 0.2564], ["O", "1a", 0.0207, 0.2747, 0.056], ["O", "1a", 0.2421, 0.5763, 0.0449], ["O", "1a", 0.2894, 0.0885, 0.0564], ["O", "1a", 0.4849, 0.3207, 0.5489], ["O", "1a", 0.5301, 0.0827, 0.8349], ["O", "1a", 0.711, 0.5328, 0.0157], ["O", "1a", 0.7726, 0.8161, 0.3299], ["O", "1a", 0.9841, 0.282, 0.558], ["N", "1a", 0.0279, 0.5864, 0.2923], ["N", "1a", 0.0299, 0.7701, 0.0243], ["N", "1a", 0.2133, 0.7766, 0.7533], ["N", "1a", 0.2277, 0.0012, 0.5138], ["N", "1a", 0.2695, 0.5103, 0.5239], ["N", "1a", 0.3021, 0.3198, 0.818], ["N", "1a", 0.4815, 0.4972, 0.2683], ["N", "1a", 0.4958, 0.818, 0.5155], ["N", "1a", 0.5175, 0.0374, 0.3185], ["N", "1a", 0.5288, 0.8017, 0.0162], ["N", "1a", 0.7254, 0.783, 0.7995], ["N", "1a", 0.7443, 0.2676, 0.2343], ["N", "1a", 0.79, 0.3046, 0.7751], ["N", "1a", 0.7991, 0.5514, 0.5578], ["N", "1a", 0.9849, 0.0138, 0.7388], ["N", "1a", 0.9956, 0.0602, 0.2522]], "relaxed_in": "r²SCAN", "starting_structure": "a calculated one from the Materials Project"}, "ground_state": {"method": "r²SCAN", "program": "our DFT code", "energy_above_hull_meV_per_atom": 0, "magnetic_order": "none"}, "run_times": {"this_property": ["Our DFT code, r²SCAN single point with density of states (40 atoms, 4×4×4 k-mesh, 8×8×8 k-mesh for the density of states): 12 min on 16 vCPUs (AMD EPYC)."]}}